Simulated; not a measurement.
{"formula": "Y2AuSb4", "space_group": "P-4m2", "property": "Mössbauer parameters", "of": {"nucleus": "121Sb"}, "method": {"name": "r²SCAN+rVV10", "program": "dft", "known_error": "In our tests its isomer shifts missed 16 measured ones by 0.5 mm/s on average, and its quadrupole couplings missed 83 measured ones of various elements, three of them Sb's, by 10% in the median."}, "notes": ["The parameters are for atoms at rest. Velocities are for the γ ray of 37.13 keV. The coupling is eQVzz, for the ground level's tabulated quadrupole moment Q of −543 mb (Stone, IAEA, INDC(NDS)-0833, 2021). A site's number counts its element's sites in the structure's order.", "The isomer shift is against InSb, from the density at the nucleus by a straight line that is fitted to the measured shifts of 16 sites. In our tests that line put InSb itself at +0.47 mm/s, and not at zero. How well it ranks similar crystals hasn't been tested.", "Spin–orbit coupling is left out, which can move the gradients at and beside Au and Sb. In our tests it moved some heavy elements' by next to nothing, and Bi's in Bi₂Se₃ by over half.", "Where the asymmetry is near 1, the signs and Vzz's axis say little."], "values": {"sites": {"Sb1": {"isomer_shift_mm_per_s": -1.43, "quadrupole_coupling_mm_per_s": 14.63, "Vzz_1e21_V_per_m2": -33.4, "asymmetry": 0, "Vzz_axis": "along c"}, "Sb2": {"isomer_shift_mm_per_s": -1.46, "quadrupole_coupling_mm_per_s": 14.07, "Vzz_1e21_V_per_m2": -32.1, "asymmetry": 0, "Vzz_axis": "along c"}, "Sb3": {"isomer_shift_mm_per_s": 0.55, "quadrupole_coupling_mm_per_s": 8.57, "Vzz_1e21_V_per_m2": -19.5, "asymmetry": 0.88, "Vzz_axis": "at right angles to c"}}, "mean_isomer_shift_mm_per_s": -0.45}, "structure": {"cell": {"a": 4.363, "c": 9.632}, "sites": [["Y", "2g", 0, 0.5, 0.2428], ["Au", "1a", 0, 0, 0], ["Sb", "1c", 0.5, 0.5, 0.5], ["Sb", "1d", 0, 0, 0.5], ["Sb", "2g", 0, 0.5, 0.8379]], "relaxed_in": "r²SCAN+rVV10", "starting_structure": "a guess, made by putting other elements into a known structure and scaling its cell"}, "ground_state": {"method": "r²SCAN+rVV10", "program": "dft", "energy_above_hull_meV_per_atom": 40, "magnetic_order": "none"}, "notes_on_the_results": {"notes": ["By Löwdin's projections, Sb1's valence shell holds 1.68 s and 3.39 p electrons, of which the p orbital along the axis of Vzz holds 1.36 electrons, and the two across it 1.02 each on average; Sb2's valence shell holds 1.69 s and 3.39 p electrons, of which the p orbital along the axis of Vzz holds 1.36 electrons, and the two across it 1.01 each on average; Sb3's valence shell holds 1.62 s and 3.76 p electrons, of which the p orbital along the axis of Vzz holds 1.34 electrons, and the two across it 1.21 each on average. These counts move charge from anions to cations, so they compare only between sites with like neighbours, and to about 0.03 electron. In our tests such counts followed large changes of a gradient, but not always those of about 10%. In a few test crystals an s electron was worth about −19 mm/s of shift, and a p electron +1."]}, "run_times": {"this_property": ["r²SCAN+rVV10 single point with electric field gradients, 2 runs (7 atoms): 12 s (1,024 k-points) and 20 s (2,028 k-points) on 16 vCPUs (AMD EPYC).", "r²SCAN+rVV10 single point (7 atoms, 486 k-points): 32 s on 4 vCPUs (AMD EPYC).", "Together these used 11 vCPU-minutes."]}}